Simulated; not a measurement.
{"formula": "Mo3Se2S4", "space_group": "P-6m2", "property": "Bader charges", "method": {"name": "r²SCAN+rVV10, with Bader's analysis of the density", "program": "our DFT code", "known_error": "In our tests on over 100 crystals, our DFT code's and VASP's mean charges of an element differed by 0.01 e in the median, and by about 0.3 e at most, in perchlorates, where our DFT code's match a calculation with all the electrons."}, "notes": ["Sites are numbered by element in the order of the structure's list, and are given only where an element's atoms differ by 0.05 e or more.", "A Bader charge is not an oxidation state: in a salt it's usually smaller, and in an alloy it also counts how the atoms share the space.", "Our own script averages the atoms' charges, and gives any maximum of the density on a bond between two like atoms of a non-metal or metalloid to those atoms."], "caution": "The crystal's structure or ground state is in some doubt; see the notes after the results.", "values": {"mean_charges_e": {"Mo": 1.23, "Se": -0.5, "S": -0.67}, "charges_of_unlike_sites_e": {"Mo1": 1.02, "Mo2": 1.33}, "mean_basin_volumes_Å3": {"Mo": 12.8, "Se": 23.0, "S": 22.7}}, "structure": {"cell": {"a": 3.214, "c": 19.584}, "sites": [["Mo", "1a", 0, 0, 0], ["Mo", "2h", "1/3", "2/3", 0.3269], ["Se", "2h", "1/3", "2/3", 0.0863], ["S", "2g", 0, 0, 0.2481], ["S", "2g", 0, 0, 0.4057]], "relaxed_in": "r²SCAN+rVV10", "starting_structure": "a calculated one from the Alexandria database"}, "ground_state": {"method": "r²SCAN+rVV10", "program": "our DFT code", "energy_above_hull_meV_per_atom": 20, "magnetic_order": "none"}, "notes_on_the_results": {"notes": ["The remaining notes are on the crystal's structure and ground state.", "At its size, the gap in r²SCAN+rVV10 is typically 20 to 40% too narrow, by our tests, and can be under half the real one."]}, "run_times": {"this_property": ["Our DFT code, r²SCAN+rVV10 single point with Bader charges (9 atoms, 288 k-points): 29 s on 4 vCPUs (AMD EPYC)."]}}